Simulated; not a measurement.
{"what": "Modifying a surface, as before an etch: added H, on bare HfN(100)", "coverage": "6 H atoms in the cell, which is 7.4 per nm², or 3/4 for each (1×1) cell of the unreconstructed face", "series": "The coverage changes, through 1, 2, 4, 6, 8, 12, 16 and 24 in the cell.", "method": "Plane-wave PAW DFT in our DFT code, with a smooth cutoff centred on 570 eV, a shifted 4×4 mesh, a dipole correction, and Gaussian smearing of 0.2 eV, extrapolated to zero. Slabs and gases were relaxed in r²SCAN+rVV10. RPBE and rev-vdW-DF2 are single points on the r²SCAN+rVV10 structures and lattice, and of those only rev-vdW-DF2 has dispersion. The cell keeps the untreated lattice, so a modified layer can be strained. Energies have no zero-point, thermal or spin–orbit terms, and none is a barrier. Each slab's energy had a search for lower electronic states, spin-polarised ones included. Each gas is the lowest of a few shapes, in each functional's own lowest spin, which needn't be the measured ground state.", "starting_surface": "Hf₃₂N₃₂, over 81.5 Å². The slab was cut from the bulk crystal, with 4 atomic layers. The lowest 2 are held at the bulk's places.", "search": "Basin hopping with short anneals, on the learned potentials PET-MAD-XS and PET-MAD-S (1.6), which have no spin, tried 7,215 structures, with the added atoms on the surface, in its bonds and beneath it. From the lowest, 200 more were tried on another learned potential. The lowest structures on like materials and with other added elements were also tried here, first on a learned potential. The surface's own atoms could move, but none was added or lost. A structure didn't count if a molecule had come off (but for a hydride that hydrogen bonds hold), if two like added atoms had bonded, if one lay among the held atoms, or if it stood over 6 Å above the starting top. DFT calculated 20 of them and relaxed 15, with PET-MAD-S choosing the optimiser's steps. DFT ranked them without spin, apart from the few that had a search for lower states. The lowest in this cell needn't be the real surface's form, nor one that it can reach.", "known_errors": "This surface's values haven't been checked against measurements. On elemental metals, r²SCAN+rVV10 overbound 14 measured adatoms by a mean 12% of their bonds (0.41 eV), and RPBE erred by 5%. Against nine measured enthalpies of reactions among main-group gases, the bare electronic energies were off by a mean 2% (0.16 eV) in r²SCAN+rVV10, 8% in RPBE, 5% in rev-vdW-DF2 and 2% in HSE06. Against four of tungsten's fluorides, which also lack spin–orbit coupling, r²SCAN+rVV10 overbound by a mean 7% (0.9 eV). Removal energies haven't been checked against measurements, and aren't etch rates. They can jump by several eV between coverages, with how well the hole heals. Of about 1,600 whose remaining atoms another calculation also reached, a fifth were over 10% lower with the rest in its lowest known form. RPBE's removal energies can be far below the others'. In one test each on Si, TiN and HfO₂, relaxing the slabs in RPBE at its own volume raised them by 1, 5 and 19% (up to 0.65 eV), which closed under a fifth of that difference. A second search, twice as hard and from another seed, ended over 0.05 eV a cell above or below the first in 3 of 78 plain overlayers, and in 33 of 76 rebuilt layers. Those 33 differed by a median 3% of the mean reaction energy (0.04 eV), and four by over 10%. On the same structures and one k-point, VASP differed from our DFT code by a mean 0.7% in both 173 reaction energies (0.01 eV) and 100 removal energies (0.03 eV). Lower structures can still have been missed. A rebuilt layer's shift of levels depends on the structure that its search ended in, which all the methods share. In 76 such layers a second search moved it by a mean 22% (0.24 eV) in r²SCAN+rVV10, and by up to 2 eV, with a change of sign. It moved 78 plain overlayers' shifts by a mean 4%, and seven of those by 0.05 to 0.5 eV.", "doubts": ["Some of these results are doubtful; see the notes after them."], "lowest_structure_in_r²SCAN+rVV10": "Back bonds broken in the cell: 1. Added atoms that lie beneath a neighbour: 0.", "reaction_energies_eV (negative is downhill)": [{"reaction": "1/2 H₂(g) → H(surface)", "mean_from_the_starting_surface": {"r²SCAN+rVV10": -0.39, "RPBE": -0.14, "rev-vdW-DF2": -0.22}, "methods_on_its_sign": "they agree", "mean_from_4_to_6_in_the_cell": {"r²SCAN+rVV10": -0.25, "RPBE": 0.0, "rev-vdW-DF2": -0.14}}, {"reaction": "H(g) → H(surface)", "mean_from_the_starting_surface": {"r²SCAN+rVV10": -2.73, "RPBE": -2.43, "rev-vdW-DF2": -2.65}, "methods_on_its_sign": "they agree"}], "taking_off_an_atom": {"about": "The energy to take one atom of the surface into the gas, alone or with ligands from within 5 Å. PET-MAD-S ranked up to 12 unlike atoms that have enough within that reach, mostly with only their own and the nearest others, and DFT relaxed what the easiest of those left behind. That had no further search, so each value is an upper bound on its reaction's energy in this cell. A lone atom was taken from a modified site. Bonds and moves are net changes, since a like atom can drop into the hole. Only these products were tried.", "from_this_surface": [{"leaves_as": "HfH(g)", "its_unpaired_electrons_in_r²SCAN+rVV10": 1, "energy_eV": {"r²SCAN+rVV10": 7.96, "RPBE": 6.47, "rev-vdW-DF2": 7.96}, "methods_on_the_sign": "they agree", "bonds_cut": {"Hf–N": 5, "Hf–H": 1}, "its_ligands": "It had 1 of its 1 ligand already.", "atoms_tried": 8, "largest_move_of_the_rest_Å": 0.29, "doubts": ["Some of these results are doubtful; see the notes after them."], "notes_on_the_results": {"doubts": ["It's magnetic in r²SCAN+rVV10 (1.2 μB over all atoms) but hardly or not at all in RPBE, so that may be r²SCAN's known excess of magnetism."]}}, {"leaves_as": "NH₃(g)", "its_unpaired_electrons_in_r²SCAN+rVV10": 0, "energy_eV": {"r²SCAN+rVV10": 3.61, "RPBE": 2.1, "rev-vdW-DF2": 3.23}, "methods_on_the_sign": "they agree", "bonds_cut": {"Hf–N": 5, "Hf–H": 6}, "net_bonds_gained_by_the_rest": {"Hf–H": -1}, "its_ligands": "It had none of its 3 ligands, and took 3 from other atoms.", "atoms_tried": 9, "largest_move_of_the_rest_Å": 1.35, "doubts": ["Some of these results are doubtful; see the notes after them."], "notes_on_the_results": {"doubts": ["It's magnetic in r²SCAN+rVV10 (1.0 μB over all atoms) but hardly or not at all in RPBE, so that may be r²SCAN's known excess of magnetism."]}}], "from_the_starting_surface": [{"leaves_as": "Hf(g)", "its_unpaired_electrons_in_r²SCAN+rVV10": 2, "energy_eV": {"r²SCAN+rVV10": 8.68, "RPBE": 7.59, "rev-vdW-DF2": 8.72}, "methods_on_the_sign": "they agree", "bonds_cut": {"Hf–N": 5}, "atoms_tried": 1, "largest_move_of_the_rest_Å": 0.16}]}, "the_modified_layer": {"about": "All in r²SCAN+rVV10, as means over each group. For the surface's own atoms, two numbers are the values before and after the modification. Bonds are judged by distance. A back bond joins two of the starting surface's atoms, other than H and terminal groups, and counts as broken once it's 25% longer or another atom has gone into it. ICOHP (more negative for a stronger covalent bond, and not a bond energy) and the bond order ICOBI come from our DFT code's own, still provisional projection, and compare only between bonds of the same elements. Bader's charges are left out where their basins are in doubt. Löwdin's depend on the projection, and show only trends.", "added_atoms": [{"atoms": "5 H, bonded to 2 Hf", "height_over_those_Å": 1.34, "Bader_charge_e": -0.56, "Löwdin_charge_e": -0.23, "H–Hf": {"length_Å": 2.067, "range_Å": [2.03, 2.09], "ICOHP_eV": -2.24, "ICOBI": 0.39}}, {"atoms": "1 H, bonded to 1 Hf", "height_over_those_Å": 1.88, "Bader_charge_e": -0.6, "Löwdin_charge_e": -0.32, "H–Hf": {"length_Å": 1.883, "ICOHP_eV": -3.92, "ICOBI": 0.7}}], "lowest_and_highest_added_atom_over_the_starting_top_Å": [1.48, 1.96], "mean_distance_to_the_nearest_like_added_atom_Å": {"H": 2.62}, "the_surface's_atoms": [{"atoms": "5 Hf, bonded to 1 H of the added atoms", "rise_Å": 0.17, "Bader_charge_e": [2.04, 2.24], "change_of_Löwdin_charge_e": 0.14, "back_bonds_an_atom": {"before": 5.0, "kept": 5.0}, "kept_back_bonds": {"to": "N", "length_Å": [2.238, 2.256], "ICOHP_eV": [-4.08, -3.91], "ICOBI": [0.585, 0.554]}}, {"atoms": "1 Hf, bonded to 2 H of the added atoms", "rise_Å": 0.34, "Bader_charge_e": [2.04, 2.26], "change_of_Löwdin_charge_e": 0.17, "back_bonds_an_atom": {"before": 5.0, "kept": 5.0}, "kept_back_bonds": {"to": "N", "length_Å": [2.238, 2.323], "ICOHP_eV": [-4.08, -3.39], "ICOBI": [0.585, 0.487]}}, {"atoms": "1 Hf, bonded to 4 H of the added atoms", "rise_Å": 0.67, "Bader_charge_e": [2.04, 2.29], "change_of_Löwdin_charge_e": 0.15, "back_bonds_an_atom": {"before": 5.0, "kept": 4.0, "broken": 1.0}, "kept_back_bonds": {"to": "N", "length_Å": [2.263, 2.395], "ICOHP_eV": [-3.99, -2.78], "ICOBI": [0.564, 0.41]}}], "broken_back_bonds_in_the_cell": 1, "the_cell's_net_and_summed_absolute_moments_μB": {"after": [0.94, 0.9], "note": "0.9 of that last sum lies on the held atoms at the slab's back, and not in the modified layer."}}, "levels_eV": {"work_function_before_and_after": {"r²SCAN+rVV10": [2.45, 4.34], "RPBE": [2.22, 4.19], "rev-vdW-DF2": [2.84, 4.61]}, "its_change": {"r²SCAN+rVV10": 1.89, "RPBE": 1.98, "rev-vdW-DF2": 1.77}}, "other_structures": {"others_that_r²SCAN+rVV10_relaxed_to_within_0.01_to_0.2_eV_a_cell": 10, "some_with_other_sites_or_bonds (which needn't be the next lowest)": [{"r²SCAN+rVV10_energy_above_this_one_eV_a_cell": 0.12, "added_atoms": "6 H bonded to 2 Hf. Broken bonds of the surface's own: 0."}]}, "structure": {"about": "Relaxed in r²SCAN+rVV10, in Cartesian Å, and without its 32 deepest atoms.", "cell": [[9.03, 0.0, 0.0], [0.0, 9.03, 0.0], [0.0, 0.0, 26.0]], "added": ["H 4.42 9.02 10.80", "H 1.18 5.69 10.47", "H 7.75 5.76 10.44", "H 7.75 3.24 10.44", "H 1.26 3.25 10.44", "H 0.98 8.00 10.32"], "others": ["Hf 9.01 4.50 9.35", "Hf 2.08 6.79 9.02", "Hf 4.52 0.00 8.92", "Hf 6.83 6.71 8.85", "Hf 2.21 2.31 8.85", "Hf 6.83 2.30 8.84", "Hf 0.03 8.99 8.82", "N 6.81 9.02 8.82", "N 4.50 6.76 8.81", "N 4.52 2.30 8.79", "N 2.32 0.08 8.68", "Hf 4.49 4.54 8.68", "N 2.30 4.54 8.64", "N 0.00 2.19 8.64", "N 6.71 4.50 8.63", "N 8.99 6.70 8.58", "N 2.25 6.79 6.66", "N 6.78 2.25 6.65", "N 0.01 9.02 6.64", "N 6.76 6.77 6.64", "N 2.26 2.27 6.64", "N 4.51 4.52 6.60", "N 9.02 4.50 6.59", "N 4.53 0.01 6.58", "Hf 2.28 9.03 6.51", "Hf 4.49 6.81 6.51", "Hf 6.77 9.02 6.50", "Hf 4.52 2.24 6.50", "Hf 2.21 4.54 6.49", "Hf 0.00 2.27 6.49", "Hf 0.01 6.74 6.48", "Hf 6.81 4.51 6.48"]}, "notes_on_the_results": {"doubts": ["It's magnetic in r²SCAN+rVV10 (0.9 μB over all atoms) but hardly or not at all in RPBE, so that may be r²SCAN's known excess of magnetism."]}, "run_times": ["r²SCAN+rVV10 relaxation of the starting surface in our DFT code, with other functionals' single points (64 atoms): 7,246 s on 16 vCPUs (Intel Xeon).", "r²SCAN+rVV10 relaxations of a gas in our DFT code, with other functionals' single points, 5 runs (1 to 4 atoms): 29 to 1,340 s each on 8 vCPUs (AMD EPYC, AMD EPYC 9755, Intel Xeon).", "relaxations with the treatment undone, on the learned potential PET-MAD-S (1.6): 29 s on 32 vCPUs (AMD EPYC 9755).", "r²SCAN+rVV10 relaxations of the surfaces that products leave behind, in our DFT code, with other functionals' single points, 3 runs (63 to 68 atoms): 1,274 to 6,717 s each on 32 vCPUs (AMD EPYC, AMD EPYC 9755, Intel Xeon 6975P-C).", "basin hopping on the learned potentials PET-MAD-XS and PET-MAD-S (1.6), 2 runs (70 atoms): 736 to 832 s each on 16 vCPUs (AMD EPYC, Intel Xeon).", "random changes to structures, with no calculation: 8 s on 4 vCPUs (Intel Xeon).", "relaxations with a learned potential, and not DFT, 3 runs (70 atoms): 1 to 7 s each on one shared H100.", "r²SCAN+rVV10 relaxations of a coverage's candidates in our DFT code, with other functionals' single points (70 atoms): 9,619 s on 32 vCPUs (Intel Xeon 6975P-C)."]}